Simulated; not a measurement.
{"formula": "Sr2SiS4", "space_group": "Ama2", "property": "spin–orbit splittings at the band edges", "method": {"name": "r²SCAN with spin–orbit coupling", "program": "dft", "known_error": "In our tests on 11 semiconductors with no atom heavier than tellurium, r²SCAN's split-off energies were typically 5% under the measured ones (in Carrier and Wei, arXiv:cond-mat/0403409), while its gaps are usually too narrow, and its spin splittings have had only one test against measurement (Sakano et al., arXiv:1205.3005)."}, "notes": ["The bands, and so the gap, were made self-consistent with spin–orbit coupling, with no atom moved.", "Coordinates of k are in the reciprocal axes of the conventional cell.", "The remaining notes are on the crystal's structure and ground state.", "The gap in r²SCAN+rVV10 is typically 20 to 30% too narrow, by our tests."], "caution": "The crystal's structure or ground state is in some doubt; see the notes after the results.", "structure": {"cell": {"a": 9.711, "b": 10.107, "c": 7.089}, "sites": [["Sr", "4a", 0, 0, 0], ["Sr", "4b", 0.25, 0.1861, 0.447], ["Si", "4b", 0.25, 0.2749, 0.9617], ["S", "4b", 0.25, 0.0878, 0.8215], ["S", "4b", 0.25, 0.4232, 0.745], ["S", "8c", 0.0697, 0.2848, 0.1326]], "relaxed_in": "r²SCAN+rVV10", "starting_structure": "a guess, made by putting other elements into another crystal's structure, and relaxing or resizing it with learned potentials"}, "values": {"r²SCAN_gap_without_the_coupling_eV": 3.8, "r²SCAN_gap_with_the_coupling_eV": 3.8, "valence_top_at": "zone-boundary point k = (0, 1, 0)", "conduction_bottom_at": "zone-boundary point k = (0, 1, 0)", "valence_spin_splitting_meV": 0, "valence_spin_splitting_coefficient_α_eV_Å": "under 0.05", "conduction_spin_splitting_meV": 0, "conduction_spin_splitting_coefficient_α_eV_Å": "under 0.05"}, "measured": ["Measured on Sr2SiS4 (monoclinic P21/m): band gap 4.35 eV (powder, diffuse reflectance).", "Measured on Sr2SiS4 (P21/m): optical gap 4.35 eV (roughly, the onset of absorption, at an unstated temperature, by diffuse reflectance, on a powder)."], "ground_state": {"method": "r²SCAN+rVV10", "program": "dft", "energy_above_hull_meV_per_atom": 26, "magnetic_order": "none"}, "notes_on_the_results": {"notes": ["Without the coupling, neither edge is a threefold level that lies clear of the other bands, so no split-off energy is given.", "Spins at the valence edge: the band's two branches lie within 1 meV of each other. Near the zone-boundary point k = (0, 1, 0) they have no splitting that is linear in k, or one with a coefficient under 0.05 eV Å. The fit gives about 0.030, which is too small to be resolved here.", "Spins at the conduction edge: the band's two branches lie within 1 meV of each other. Near the zone-boundary point k = (0, 1, 0) they have no splitting that is linear in k, or one with a coefficient under 0.05 eV Å. The fit gives about 0.005, which is too small to be resolved here.", "The remaining notes are on the crystal's structure and ground state.", "The crystal lies 26 meV per atom above another structure of this formula, one from the Materials Project in space group P2_1/m."]}, "run_times": {"this_property": ["r²SCAN single point, 2 runs (14 atoms): 13 s (32 k-points) and 33 s (108 k-points) on 4 vCPUs (Intel Xeon).", "r²SCAN single point with band energies (14 atoms, 32 k-points, bands at 54 k-points): 7 s on 16 vCPUs (AMD EPYC).", "r²SCAN single point with band energies (14 atoms, 32 k-points, bands at 31 k-points): 26 s on 4 vCPUs (Intel Xeon).", "r²SCAN+SOC single point with band energies (14 atoms, 32 k-points, with a search for the band edges over many further k-points): 72 s on 16 vCPUs (Intel Xeon).", "Together these used 26 vCPU-minutes."]}}